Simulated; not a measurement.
{"formula": "AgIn6Ga3", "space_group": "P2_1/c", "property": "relaxed structure and formation energy", "method": {"name": "r²SCAN", "program": "dft", "known_error": "On alloys and other crystals with few anions or none in our tests, it missed measured formation enthalpies by 0.05 eV per atom and volumes by 1.5% on average. Its competing phases and elements may have used any of our builds. Put on one zero, their energies agreed within 0.13 meV per atom in nine of ten, but about one magnetic run in fifty ended in another state."}, "notes": ["DFT took every step of the relaxation. No distortion of lower symmetry was looked for, except any that an order of spins or orbitals brings, so the crystal may be unstable against one.", "The hull is built from a list of measured and predicted phases of these elements, in the same method. Most of those were relaxed by a learned potential and then loosely by DFT, which in a few left the potential's cell as it was.", "In our tests the cohesive energies of 22 transition metals missed by 0.4 eV per atom on average, and a compound carries its elements' errors in proportion.", "The states at the Fermi level are averaged over about 0.1 eV.", "A label such as In1 counts that element's sites, in the structure's order.", "The formation energy is relative to fcc Ag, tetragonal In and α-Ga.", "Our list of phases has no other structure of this formula, so none was compared."], "caution": "Some of these results are doubtful; see the notes after them.", "values": {"formation_energy_eV_per_atom": 0.032, "energy_above_hull_meV_per_atom": 59, "cohesive_energy_eV_per_atom": 2.55, "band_gap_eV": 0.0, "states_at_fermi_level_per_eV_per_atom": 0.39, "unenhanced_sommerfeld_coefficient_mJ_per_K2_per_mol_of_atoms": 0.91, "density_g_per_cm3": 7.13, "volume_Å3_per_atom": 23.42, "magnetic_order": "none", "dimensions_of_bonding": 3, "is_polar": false, "nearest_neighbours_Å": {"In–Ga": 2.79, "Ag–In": 2.83}, "neighbours": {"Ag": "6 In (2 at 2.83, 2 at 2.85 and 2 at 2.87 Å) and 2 Ga at 2.95 Å", "In1": "3 Ga (1 at 2.79, 1 at 2.84 and 1 at 2.97 Å), 1 Ag at 2.83 Å and 6 In at 3.31 to 3.49 Å", "In2": "1 Ag at 2.87 Å, 3 Ga (1 at 2.90, 1 at 2.99 and 1 at 3.02 Å) and 6 In at 3.08 to 3.69 Å [1 more Ga at 3.59 Å]", "In3": "1 Ag at 2.85 Å, 4 Ga (1 at 2.88, 2 at 2.99 and 1 at 3.47 Å) and 6 In at 3.07 to 3.69 Å", "Ga1": "6 In (2 at 2.84, 2 at 2.88 and 2 at 2.90 Å) and 2 Ga at 2.88 Å", "Ga2": "7 In (6 at 2.79 to 3.02 and 1 at 3.47 Å), 1 Ga at 2.88 Å and 1 Ag at 2.95 Å"}, "lowest_mixture_of_other_formulas": [{"formula": "In", "space_group": "Cmce", "share_of_atoms": 0.4, "formation_energy_eV_per_atom": -0.019, "lies_below_the_elements_reference": true, "structure_is_by_analogy": true}, {"formula": "AgIn2", "space_group": "Fm-3m", "share_of_atoms": 0.3, "formation_energy_eV_per_atom": -0.066, "structure_is_by_analogy": true}, {"formula": "Ga", "share_of_atoms": 0.3}], "energy_above_that_mixture_meV_per_atom": 59}, "structure": {"cell": {"a": 7.463, "b": 6.639, "c": 11.939, "beta": 127.63}, "sites": [["Ag", "2a", 0, 0, 0], ["In", "4e", 0.0737, 0.1237, 0.2518], ["In", "4e", 0.225, 0.117, 0.5849], ["In", "4e", 0.4328, 0.6154, 0.5809], ["Ga", "2d", 0.5, 0, 0.5], ["Ga", "4e", 0.2898, 0.7538, 0.7539]], "relaxed_in": "r²SCAN", "before_relaxation": {"source": "a calculated one from the Alexandria database", "space_group": "P2_1/c", "cell": {"a": 8.03, "b": 6.41, "c": 12.214, "beta": 129.73}, "sites": [["Ag", "2a", 0, 0, 0], ["In", "4e", 0.0844, 0.1909, 0.2523], ["In", "4e", 0.2319, 0.1029, 0.5771], ["In", "4e", 0.4164, 0.5965, 0.5748], ["Ga", "2d", 0.5, 0, 0.5], ["Ga", "4e", 0.2768, 0.7378, 0.7497]]}}, "notes_on_the_results": {"notes": ["The crystal's relaxation moved far from the starting structure.", "The AgIn₂ in the mixture lies 19 meV per atom below a measured form, which is in space group I4/mcm (COD 1509415).", "No moments survive from a start with parallel spins."]}, "run_times": {"relaxation_and_ground_state": ["The learned potential PET-MAD, first guess at the structure, which DFT may not use (20 atoms): 10 s on 4 vCPUs (AMD EPYC).", "r²SCAN single point, 2 runs (20 atoms, 24 k-points, spin-polarised): 59 to 63 s each on 4 vCPUs (Intel Xeon).", "r²SCAN single point, 12 runs (20 atoms): from 11 s (72 k-points, light settings) to 38 s (72 k-points, spin-polarised, light settings) on 16 vCPUs (Intel Xeon), summing to 5.0 min.", "r²SCAN relaxation, 6 runs (20 atoms): from 13 s (36 k-points, 2 steps) to 67 s (200 k-points, 6 steps) on 16 vCPUs (Intel Xeon), summing to 3.6 min.", "r²SCAN single point with band energies (20 atoms, 96 k-points, bands at 160 k-points): 62 s on 16 vCPUs (Intel Xeon).", "Together these used 2.7 vCPU-hours."]}}